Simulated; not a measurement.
{"formula": "YIr", "space_group": "Pm-3m", "property": "relaxed structure and ground state", "method": {"name": "optB86b-vdW", "program": "VASP 6.6.1", "in_general": "The crystal is relaxed with density functional theory in VASP, a plane-wave PAW code, using optB86b-vdW, a nonlocal van der Waals functional, with spin. DFT starts from a learned potential's guess (PET-MAD or PET-OMat) where that lies near the starting structure, and from the starting structure too where the guess goes far. A few collinear magnetic orders are tried wherever a moment survives, and the relaxation keeps the starting symmetry unless such an order lowers it. All this is at 0 K, for perfectly ordered crystals, without zero-point energy, spin–orbit coupling or a Hubbard U. VASP gives the energies, forces and stresses, and our own optimiser moves the atoms and the cell, with the stress corrected for the finite cutoff."}, "values": {"volume_Å3_per_atom": 19.76, "density_g_per_cm3": 11.81, "formation_energy_eV_per_atom": -0.834, "band_gap_eV": 0.0, "magnetic_order": "none"}, "structure": {"cell": {"a": 3.406}, "sites": [["Y", "1a", 0, 0, 0], ["Ir", "1b", 0.5, 0.5, 0.5]], "relaxed_in": "optB86b-vdW", "starting_structure": "a measured one from the Crystallography Open Database", "before_relaxation": {"space_group": "Pm-3m", "cell": {"a": 3.4}, "sites": [["Y", "1a", 0, 0, 0], ["Ir", "1b", 0.5, 0.5, 0.5]]}}, "measured": ["Measured at an unlisted temperature: a = 3.400 Å (Zeitschrift für Metallkunde 80, 192, 1989; COD 1523282). The relaxed volume is 0.5% larger."], "notes_on_the_results": {"notes": ["Relaxed YIr: space group Pm-3m, 2 atoms in the primitive cell, 19.76 Å³ per atom, 11.81 g/cm³", "Neighbours: Y has 8 Ir at 2.95 Å and 6 Y at 3.41 Å. Ir has 8 Y at 2.95 Å and 6 Ir at 3.41 Å.", "Formation energy: −0.834 eV per atom, from hcp Y (space group P6_3/mmc) and fcc Ir (space group Fm-3m).", "Magnetism: no moments. No lower state came from starting with parallel or opposed spins. The first, coarse run had moments, which died in the relaxation.", "Band gap (optB86b-vdW): none, so it is a metal. The density of states at the Fermi level, averaged over about 0.1 eV, is 0.44 per eV per atom."]}, "run_times": {"this_calculation": ["VASP, optB86b-vdW single point, 8 runs (light settings): from 14 s (2 atoms, 108 k-points, spin-polarised) to 82 s (4 atoms, 512 k-points, spin-polarised) on 16 vCPUs, summing to 5.5 min.", "The learned potential PET-OMat, finite-difference Hessian to precondition DFT's relaxation, 3 runs (2 atoms): 7 to 9 s each on 4 vCPUs (AMD EPYC), summing to 23 s.", "VASP, optB86b-vdW relaxation, 3 runs (2 atoms, 3 steps): from 60 s (2,916 k-points) to 66 s (1,372 k-points, spin-polarised) on 16 vCPUs, summing to 3.2 min.", "VASP, optB86b-vdW single point with band energies (2 atoms, 1,024 k-points, bands at 118 k-points): 28 s on 16 vCPUs (Intel Xeon).", "Together these used 2.5 vCPU-hours."]}}